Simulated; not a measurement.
{"formula": "Ba2CuZnCr2F14", "space_group": "C2/c", "property": "relaxed structure and formation energy", "method": {"name": "r²SCAN+U (U = 3 eV on Cu and 1 eV on Cr)", "program": "dft", "known_error": "On oxides, oxysalts and halides of mono- and divalent Cu in our tests, each left out of the fit of its elements' energies, it missed measured formation enthalpies by 0.02 eV per atom on average. Its competing phases and elements may have used any of our builds. Put on one zero, their energies agreed within 0.13 meV per atom in nine of ten, but about one magnetic run in fifty ended in another state."}, "notes": ["A learned potential took the relaxation's first steps, and DFT finished it. No distortion of lower symmetry was looked for, except any that an order of spins or orbitals brings, so the crystal may be unstable against one.", "The hull is built from a list of measured and predicted phases of these elements, in the same method. Most of those were relaxed by a learned potential and then loosely by DFT, which in a few left the potential's cell as it was.", "The energies of the metals with a U, and of O₂, F₂ and Cl₂, each have a shift that is fitted to measured formation enthalpies.", "In our tests on fluorides of Cr and Co, the method favoured the metal's higher valence by about 0.2 eV per metal atom, which bears on the energy above the hull.", "A label such as F1 counts that element's sites, in the structure's order.", "Our list of phases has no other structure of this formula, so none was compared.", "The relaxed crystal is itself among the listed phases, one from the Materials Project.", "In our tests on five chlorides and bromides, the gap in r²SCAN with a U was up to 1.5 eV too narrow. We have tested no fluoride, whose gap may be several eV too narrow.", "r²SCAN+U can choose the wrong magnetic order, or give one to a crystal that really has none."], "caution": "Some of these results are doubtful; see the notes after them.", "values": {"formation_energy_eV_per_atom": -3.187, "energy_above_hull_meV_per_atom": 16, "band_gap_eV": 2.33, "gap_is_direct": true, "least_direct_gap_eV": 2.33, "density_g_per_cm3": 4.95, "volume_Å3_per_atom": 12.97, "magnetic_order": "ferrimagnetic", "kind_of_order_is_decided_in_this_method": false, "net_moment_μB_per_formula_unit": 5.0, "dimensions_of_bonding": 3, "is_polar": false, "nearest_neighbours_Å": {"Cr–F": 1.89, "Cu–F": 1.91, "Zn–F": 2.08, "Ba–F": 2.63}, "neighbours": {"Ba": "10 F at 2.63 to 2.96 Å [1 more F at 3.24 Å]", "Cu": "6 F (2 at 1.91, 2 at 1.95 and 2 at 2.29 Å) [CuF₆ octahedron, uneven bonds, angles 84 to 96°]", "Zn": "6 F (2 at 2.08, 2 at 2.10 and 2 at 2.14 Å)", "Cr": "6 F at 1.89 to 1.93 Å [CrF₆ octahedron, angles 85 to 96°]", "F1 and F4": "1 Cr at 1.90 to 1.93 Å, 1 Zn at 2.10 to 2.14 Å (Cr–F–Zn 113 to 134°) and 1 Ba at 2.76 to 2.96 Å", "F2": "1 Cu at 1.91 Å, 1 Zn at 2.08 Å (Cu–F–Zn 129°) and 1 Ba at 2.68 Å", "F3": "1 Cr at 1.93 Å, 1 Cu at 1.95 Å (Cr–F–Cu 133°) and 1 Ba at 2.80 Å", "F5": "1 Cr at 1.92 Å, 1 Cu at 2.29 Å (Cr–F–Cu 118°) and 2 Ba at 2.76 and 2.84 Å", "F6 and F7": "1 Cr at 1.89 to 1.90 Å and 2 Ba at 2.63 to 2.92 Å"}, "shortest_distances_of_other_pairs_Å": {"Zn–Cr": 3.37, "Cu–Cr": 3.56, "Ba–Cr": 3.56, "Cu–Zn": 3.61, "Ba–Cu": 3.82}, "lowest_mixture_of_other_formulas": [{"formula": "BaZnCrF7", "space_group": "P2_1/c", "share_of_atoms": 0.5, "formation_energy_eV_per_atom": -3.311, "structure_is_from": "the Materials Project"}, {"formula": "BaCuCrF7", "space_group": "C2", "share_of_atoms": 0.5, "formation_energy_eV_per_atom": -3.096, "structure_is_by_analogy": true}], "energy_above_that_mixture_meV_per_atom": 16}, "structure": {"cell": {"a": 13.933, "b": 5.177, "c": 14.393, "beta": 91.14}, "sites": [["Ba", "8f", 0.1862, 0.4359, 0.1201], ["Cu", "4a", 0, 0, 0], ["Zn", "4e", 0, 0.9481, 0.25], ["Cr", "8f", 0.1186, 0.4922, 0.3734], ["F", "8f", 0.0053, 0.3873, 0.6629], ["F", "8f", 0.0516, 0.0655, 0.1219], ["F", "8f", 0.0764, 0.3108, 0.4827], ["F", "8f", 0.1111, 0.1989, 0.291], ["F", "8f", 0.1343, 0.2125, 0.9527], ["F", "8f", 0.1694, 0.3034, 0.7759], ["F", "8f", 0.2462, 0.4105, 0.4107]], "relaxed_in": "r²SCAN+U (U = 3 eV on Cu and 1 eV on Cr)", "before_relaxation": {"source": "a calculated one from the Materials Project", "space_group": "C2/c", "cell": {"a": 14.181, "b": 5.314, "c": 14.736, "beta": 91.54}, "sites": [["Ba", "8f", 0.1861, 0.427, 0.1238], ["Cu", "4a", 0, 0, 0], ["Zn", "4e", 0, 0.932, 0.25], ["Cr", "8f", 0.1193, 0.4809, 0.3736], ["F", "8f", 0.0062, 0.4003, 0.6609], ["F", "8f", 0.0474, 0.0598, 0.122], ["F", "8f", 0.0814, 0.2971, 0.4825], ["F", "8f", 0.1126, 0.1936, 0.2893], ["F", "8f", 0.1373, 0.2322, 0.9549], ["F", "8f", 0.1631, 0.3053, 0.7772], ["F", "8f", 0.2499, 0.4022, 0.4038]]}}, "notes_on_the_results": {"notes": ["Through its 10 F, Ba shares a face with 1 Cr, edges with 1 Ba, 1 Cu, 1 Zn and 2 Cr, and corners with 4 Ba, 2 Cu, 1 Zn and 2 Cr. Through its 6 F, Cu shares edges with 2 Ba, and corners with 4 Ba, 2 Zn and 4 Cr. Through its 6 F, Zn shares edges with 2 Ba, and corners with 2 Ba, 2 Cu and 4 Cr. Through its 6 F, Cr shares a face with 1 Ba, edges with 2 Ba, and corners with 2 Ba, 2 Cu and 2 Zn.", "The formation energy is relative to bcc Ba, Cu's fitted energy, hcp Zn, Cr's fitted energy and F₂'s fitted energy.", "The magnetic order is undecided, since the lowest states are too close to rank with confidence.", "Occupations of the d shells' natural orbitals, out of 1 for each spin, with U = 1 eV on Cr and 3 eV on Cu: Cu, majority 1.00 × 2, 0.99 × 3 and minority 1.00 × 2, 0.99 × 2, 0.21; Cr, majority 0.98, 0.97 × 2, 0.25, 0.24 and minority 0.20, 0.19, 0.09 × 2, 0.08.", "The electrons with a U may settle in several states, and this is the lowest that a search found in this cell.", "The band gap is direct, at a point near k = (0, 0.47, 0). Both edges of the gap belong to the majority spin. The conduction bands are as low at the zone-boundary point k = (0.5, 0.5, 0), to within 0.01 eV. Here k is in the reciprocal axes of the conventional cell."]}, "run_times": {"relaxation_and_ground_state": ["The learned potential PET-OMat, first guess at the structure, which DFT may not use (40 atoms): 24 s on 4 vCPUs (AMD EPYC).", "r²SCAN+U single point, 27 runs (spin-polarised): from 13 s (40 atoms, 12 k-points, light settings) to 73 s (40 atoms, 80 k-points) on 16 vCPUs (AMD EPYC), summing to 16 min.", "r²SCAN+U single point (40 atoms, 24 k-points, light settings): 46 s on 4 vCPUs (AMD EPYC).", "r²SCAN+U search for the lowest filling of the orbitals, 2 runs (40 atoms, spin-polarised, light settings): 63 s (9 k-points) and 1.9 min (5 k-points) on 4 vCPUs (AMD EPYC).", "r²SCAN+U relaxation (40 atoms, 24 k-points, spin-polarised, 6 steps): 39 s on 16 vCPUs (AMD EPYC).", "r²SCAN+U single point with band energies, 2 runs (40 atoms, 80 k-points, spin-polarised): 73 s (bands at 43 k-points) and 89 s (bands at 54 k-points) on 16 vCPUs (AMD EPYC).", "Together these used 5.4 vCPU-hours."]}}